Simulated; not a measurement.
{"formula": "CuAl3As2Se2", "space_group": "P-4m2", "property": "point defect", "of": {"defect": "Se on As's site"}, "method": {"name": "HSE06 supercell at one k-point, with the atoms held where r²SCAN left them after a search in PBEsol, and corrected for its size", "program": "VASP 6.6.1, with our DFT code for the band gap and the permittivities, and pydefect 0.10.1 for the correction", "known_error": "This sort of defect wasn't checked systematically, but donors' levels deeper than 0.1 eV were 0.3 eV from measured ones on average, and anion vacancies' 0.5 eV."}, "notes": ["Charges from +1 to −1 were calculated, in a supercell of 64 atoms whose images lie 11.2 Å apart. There, at one mean-value k-point, away from Γ, VASP relaxed nine defect structures with PBEsol, and then, with r²SCAN, the best at each charge that the defect held. A relaxation stops, often at its first step in the second functional, once it is predicted to gain under 4 meV more in the first or 8 meV in the second, and that gain is counted. One that runs out of steps may have up to 50 meV left. The size correction (after Kumagai and Oba) uses a static permittivity of 9.4 to 9.7 by axis.", "Only the nearest neighbours are listed, so longer bonds may be left out.", "The remaining notes are on the crystal's structure and ground state.", "r²SCAN puts Cu's and Ag's filled d levels too high, so such a compound's gap is typically 0.6 to 1.1 eV too narrow, and can close."], "caution": "Some of these results are doubtful; see the notes after them.", "structure": {"cell": {"a": 3.972, "c": 11.271}, "sites": [["Cu", "1a", 0, 0, 0], ["Al", "1d", 0, 0, 0.5], ["Al", "2f", 0.5, 0.5, 0.2469], ["As", "2g", 0, 0.5, 0.3728], ["Se", "2g", 0, 0.5, 0.8779]], "relaxed_in": "r²SCAN", "starting_structure": "a calculated one, made by putting other elements into a structure from the Materials Project or the Crystallography Open Database and relaxing it with the learned potential PET-OMat"}, "values": {"host_band_gap_eV": 2.03, "stable_charges": [1, -1], "further_charges_may_be_stable": true, "transition_levels": [{"charges": "+1/-1", "above_valence_band_eV": 1.96, "below_conduction_band_eV": 0.07}]}, "ground_state": {"method": "r²SCAN", "program": "our DFT code", "energy_above_hull_meV_per_atom": 10, "magnetic_order": "none"}, "notes_on_the_results": {"notes": ["VASP then ran HSE06 on two of the defect's structures and on the perfect cell, with the atoms held. Those are the states that were stable in r²SCAN or might become so, and the hybrid hasn't tested any other charge. The valence-band top is the perfect cell's highest level, moved by r²SCAN's step from its k-point to the true top, and the gap of 2.0 eV is HSE06's by our DFT code.", "As the Fermi level rises through the gap, the defect's charge goes from +1 to −1. (+1/−1) lies 1.96 eV above the valence-band top and 0.07 eV below the conduction-band bottom. It takes more than one electron at once, but there the charge 0 lies 0.02 eV higher by a hydrogen-like estimate, so near that a negative U isn't shown.", "Counting from the valence-band top, the study from r²SCAN's energies, in the same gap, has (+1/−1) at 1.94 eV.", "At a charge of +1, it has 4 Al at 2.54 Å, where As had 4 Al at 2.45 Å. At a charge of −1, it has 3 Al at 2.45 Å, where As had 4 Al at 2.45 Å (of which 1 Al is now 3.73 Å away), and one Al atom has moved 1.3 Å away from the defect's site.", "The level (+1/−1) lies so near the conduction-band bottom that the charge −1 may not be stable."]}, "run_times": {"this_property": ["Our DFT code, r²SCAN single point (8 atoms, 50 k-points): 8 s on 4 vCPUs (AMD EPYC).", "Our DFT code, HSE06 single point with band energies (8 atoms, 147 k-points, bands at 3 k-points): 88 s on 16 vCPUs (AMD EPYC).", "Our DFT code, r²SCAN single point with band energies (8 atoms, 150 k-points, bands at 4 k-points): 13 s on 4 vCPUs (AMD EPYC).", "Our DFT code, r²SCAN DFPT Γ-point phonons, permittivity and Born charges with their ground state (8 atoms, 128 k-points, further k-points of its own for the field's response): 41 s on 16 vCPUs (AMD EPYC).", "pydefect, finite-size charge corrections, 10 runs: 2 to 3 s each on 4 vCPUs (AMD EPYC), summing to 23 s.", "Its runs, timed or not, include those on the perfect crystal, and the semilocal search for the defect's structures."]}}